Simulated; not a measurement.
{"formula": "SrCa4P8", "space_group": "C2/m", "property": "relaxed structure and formation energy", "method": {"name": "r²SCAN", "program": "dft", "known_error": "On compounds other than oxides and halides in our tests, it missed measured formation enthalpies by 0.06 eV per atom and volumes by 1.6% on average. Its competing phases and elements may have used one too. Put on one zero, their energies agreed within 0.13 meV per atom in nine of ten, but about one magnetic run in fifty ended in another state."}, "notes": ["A learned potential took the relaxation's first steps, and DFT finished it. No distortion of lower symmetry was looked for, except any that an order of spins or orbitals brings, so the crystal may be unstable against one.", "The hull is built from a list of measured and predicted phases of these elements, in the same method. Most of those were relaxed by a learned potential and then loosely by DFT, which in a few left the potential's cell as it was.", "A label such as Ca1 counts that element's sites, in the structure's order.", "The formation energy is relative to fcc Sr (ferromagnetic in r²SCAN, unlike the real metal; the moments lower that metal by about 8 meV per Sr atom), fcc Ca and black P (measured enthalpies usually start from red P or else from white P, which lies higher).", "Our list of phases has no other structure of this formula, so none was compared.", "The gap in r²SCAN is typically 20 to 30% too narrow, by our tests."], "values": {"formation_energy_eV_per_atom": -1.069, "energy_above_hull_meV_per_atom": 7, "cohesive_energy_eV_per_atom": 3.93, "band_gap_eV": 1.41, "gap_is_direct": true, "least_direct_gap_eV": 1.41, "density_g_per_cm3": 2.74, "volume_Å3_per_atom": 23.13, "magnetic_order": "none", "dimensions_of_bonding": 3, "is_polar": false, "nearest_neighbours_Å": {"P–P": 2.16, "Ca–P": 2.89, "Sr–P": 2.99}, "neighbours": {"Sr": "6 P (4 at 2.99 and 2 at 3.14 Å) [2 more P at 3.41 Å]", "Ca1": "6 P (2 at 2.89, 2 at 2.94 and 2 at 3.11 Å) [2 more P at 3.39 Å]", "Ca2": "6 P (2 at 2.92, 2 at 2.98 and 2 at 2.99 Å) [CaP₆ octahedron, angles 85 to 98°]", "P1": "1 P at 2.16 Å, 4 Ca (2 at 2.94 and 2 at 2.99 Å) and 1 Sr at 3.14 Å", "P2": "4 P (1 at 2.16, 2 at 2.18 and 1 at 2.33 Å)", "P3": "1 P at 2.18 Å, 4 Ca at 2.89 to 3.11 Å and 1 Sr at 2.99 Å"}, "shortest_distances_of_other_pairs_Å": {"Sr–Ca": 3.89, "Ca–Ca": 3.93}, "lowest_mixture_of_other_formulas": [{"formula": "Ca5P8", "space_group": "C2/m", "share_of_atoms": 0.8, "formation_energy_eV_per_atom": -1.081, "structure_is_from": "the Materials Project"}, {"formula": "Sr3P4", "space_group": "Fdd2", "share_of_atoms": 0.108, "formation_energy_eV_per_atom": -1.147, "structure_is_from": "the Materials Project"}, {"formula": "SrP2", "space_group": "P2_1/c", "share_of_atoms": 0.092, "formation_energy_eV_per_atom": -0.955, "structure_is_from": "the Materials Project"}], "energy_above_that_mixture_meV_per_atom": 7}, "structure": {"cell": {"a": 6.993, "b": 11.929, "c": 7.545, "beta": 107.18}, "sites": [["Sr", "2a", 0, 0, 0], ["Ca", "4g", 0, 0.3262, 0], ["Ca", "4h", 0, 0.1645, 0.5], ["P", "4i", 0.2805, 0, 0.7425], ["P", "4i", 0.4486, 0, 0.3386], ["P", "8j", 0.2221, 0.3453, 0.7332]], "relaxed_in": "r²SCAN", "before_relaxation": {"source": "a calculated one, made by putting other elements into a structure from the Materials Project or the Crystallography Open Database and relaxing it with the learned potential PET-OMat", "space_group": "C2/m", "cell": {"a": 7.004, "b": 11.972, "c": 7.586, "beta": 107.1}, "sites": [["Sr", "2a", 0, 0, 0], ["Ca", "4g", 0, 0.3266, 0], ["Ca", "4h", 0, 0.1643, 0.5], ["P", "4i", 0.2793, 0, 0.7435], ["P", "4i", 0.4482, 0, 0.338], ["P", "8j", 0.2223, 0.3447, 0.733]]}}, "notes_on_the_results": {"notes": ["Through its 6 P, Sr shares edges with 10 Ca, and corners with 4 Ca. Through its 6 P, Ca1 shares edges with 3 Sr and 7 Ca, and corners with 4 Ca (Ca–P–Ca 170 to 171°). Through its 6 P, Ca2 shares edges with 2 Sr and 7 Ca, and corners with 2 Sr and 4 Ca (Ca–P–Ca 170 to 171°).", "No moments survive from a start with parallel spins.", "The band gap is direct, at a point near k = (0.66, 0, −0.36). Here k is in the reciprocal axes of the conventional cell."]}, "run_times": {"relaxation_and_ground_state": ["The learned potential PET-MAD, first guess at the structure, which DFT may not use (13 atoms): 21 s on 4 vCPUs (AMD EPYC).", "r²SCAN single point (13 atoms, 32 k-points, spin-polarised): 15 s on 4 vCPUs (AMD EPYC).", "r²SCAN single point (13 atoms, 160 k-points): 7 s on 16 vCPUs (AMD EPYC).", "r²SCAN relaxation (13 atoms, 32 k-points, 5 steps): 17 s on 4 vCPUs (AMD EPYC).", "r²SCAN single point with band energies (13 atoms, 32 k-points, bands at 78 k-points): 8 s on 16 vCPUs (AMD EPYC).", "r²SCAN single point with band energies, 2 runs (13 atoms, 32 k-points): 13 s (bands at 10 k-points) and 20 s (bands at 37 k-points) on 4 vCPUs (AMD EPYC).", "Together these used 9.7 vCPU-minutes."]}}